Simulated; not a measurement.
{"formula": "Hf4NiCuP2", "space_group": "Pm", "property": "Bader charges", "method": {"name": "r²SCAN, with Bader's analysis of the density", "program": "our DFT code", "known_error": "In our tests on over 100 crystals, our DFT code's and VASP's mean charges of an element differed by 0.01 e in the median, and by about 0.3 e at most, in perchlorates, where our DFT code's match a calculation with all the electrons."}, "notes": ["A Bader charge is not an oxidation state: in a salt it's usually smaller, and in an alloy it also counts how the atoms share the space.", "Our own script averages the atoms' charges, and gives any maximum of the density on a bond between two like atoms of a non-metal or metalloid to those atoms.", "Electrons between the atoms, as in an electride, count as an atom's unless the density has a maximum there.", "The values leave out spin–orbit coupling."], "values": {"mean_charges_e": {"Hf": 1.5, "Ni": -1.39, "Cu": -1.24, "P": -1.68}, "mean_basin_volumes_Å3": {"Hf": 14.4, "Ni": 16.8, "Cu": 16.9, "P": 19.4}}, "structure": {"cell": {"a": 5.183, "b": 3.578, "c": 7.451, "beta": 109.71}, "sites": [["Hf", "1a", 0, 0, 0], ["Hf", "1a", 0.4965, 0, 0.4919], ["Hf", "1b", 0.0561, 0.5, 0.6367], ["Hf", "1b", 0.5623, 0.5, 0.1465], ["Ni", "1a", 0.9232, 0, 0.3568], ["Cu", "1b", 0.639, 0.5, 0.7817], ["P", "1a", 0.4143, 0, 0.8597], ["P", "1b", 0.1384, 0.5, 0.2798]], "relaxed_in": "r²SCAN", "starting_structure": "a calculated one from the Open Quantum Materials Database"}, "ground_state": {"method": "r²SCAN", "program": "our DFT code", "energy_above_hull_meV_per_atom": 4, "magnetic_order": "none"}, "run_times": {"this_property": ["Our DFT code, r²SCAN single point with Bader charges (8 atoms, 672 k-points): 41 s on 16 vCPUs (AMD EPYC)."]}}